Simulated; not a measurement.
{"formula": "La5Mg3", "space_group": "P4/mmm", "property": "a calculation that gave no result", "of": {"calculation": "magnetocrystalline anisotropy", "settings": {"functional": "r2SCAN", "self-consistent": false}}, "method": {"name": "magnetocrystalline anisotropy, for the crystal as relaxed in r²SCAN", "program": "dft"}, "notes": ["The remaining notes are on the crystal's structure and ground state.", "r²SCAN can give a metal moments that are too large, or that the real one lacks, and can choose the wrong order."], "caution": "The crystal's structure or ground state is in some doubt; see the notes after the results.", "structure": {"cell": {"a": 3.983, "c": 16.831}, "sites": [["La", "1a", 0, 0, 0], ["La", "2g", 0, 0, 0.2353], ["La", "2h", 0.5, 0.5, 0.3834], ["Mg", "1b", 0, 0, 0.5], ["Mg", "2h", 0.5, 0.5, 0.118]], "relaxed_in": "r²SCAN", "starting_structure": "a calculated one from the Alexandria database"}, "ground_state": {"method": "r²SCAN", "program": "dft", "energy_above_hull_meV_per_atom": 9, "magnetic_order": "ferromagnetic", "kind_of_order_is_decided_in_this_method": false}, "notes_on_the_results": {"notes": ["The anisotropy is not settled, since the spins' response to spin–orbit coupling could not be solved.", "The remaining notes are on the crystal's structure and ground state.", "The magnetic order is undecided, since the lowest states are too close to rank with confidence."]}, "run_times": {"this_calculation": ["r²SCAN single point with force-theorem magnetic anisotropy, stopped by an error (8 atoms, 200 k-points, spin-polarised): 41 s on 16 vCPUs (AMD EPYC)."]}}